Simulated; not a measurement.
{"formula": "Tm(NO3)3", "space_group": "P2_1/c", "property": "surface energy and band edges", "of": {"face": "(1 0 0)", "termination": "O, with O at 0.23 Å and N at 0.67 Å beneath it as cut"}, "method": {"name": "r²SCAN+rVV10 on a slab, with HSE06 for the band edges that are marked so", "program": "our DFT code", "known_error": "In our tests on ten faces, ionisation energies were on average 0.4 eV off in HSE06 and 0.8 in r²SCAN, and up to 1.1 and 1.7 too low (MgO), and seven faces' affinities 0.3 and 0.4 eV off on average, and up to 0.9 and 1.2; the surface energy is untested."}, "notes": ["Layers, chains or molecules can stay where the learned potential left them, with forces under the limit, so the outer atoms' moves are unsure.", "The cut breaks no bond between nearest neighbours.", "The band edges leave out the 4f levels of Tm, which may really lie in the gap and set the ionisation energy or the affinity.", "The slab is bare and stoichiometric. A learned potential (PET-OMat) chose its cut and starting positions, from which r²SCAN+rVV10 relaxed it, with its middle held. A reconstruction may have been missed.", "The remaining notes are on the crystal's structure and ground state.", "Tm is calculated as trivalent, with its 4f electrons held in the core, so their moment and levels are left out. Its PAW file is pslibrary's, regenerated with an added f projector that was set by agreement with VASP.", "Tm's empty 4f level may really lie below the conduction band, and narrow the gap.", "The gap in r²SCAN+rVV10 is usually too narrow, unless a real 4f level lies inside it."], "structure": {"cell": {"a": 10.823, "b": 6.004, "c": 9.417, "beta": 92.86}, "sites": [["Tm", "4e", 0.2362, 0.1784, 0.211], ["N", "4e", 0.0093, 0.1121, 0.6731], ["N", "4e", 0.2875, 0.73, 0.1965], ["N", "4e", 0.3842, 0.2158, 0.9705], ["O", "4e", 0.0496, 0.2591, 0.0813], ["O", "4e", 0.0804, 0.0687, 0.7796], ["O", "4e", 0.096, 0.5331, 0.8413], ["O", "4e", 0.22, 0.6768, 0.6014], ["O", "4e", 0.2649, 0.2339, 0.9547], ["O", "4e", 0.3132, 0.5291, 0.1893], ["O", "4e", 0.33, 0.6538, 0.7975], ["O", "4e", 0.4252, 0.1526, 0.0892], ["O", "4e", 0.4463, 0.2375, 0.3703]], "relaxed_in": "r²SCAN+rVV10", "starting_structure": "a calculated one from the Materials Project", "slab": {"atoms": 104, "thickness_A": 21.6, "surface_cell": {"a": 6.0, "b": 9.42, "gamma": 90.0}}}, "values": {"surface_energy_J_per_m2": 0.13, "cleavage_energy_meV_per_A2": 16.2, "ionisation_energy_eV": 8.63, "electron_affinity_eV": 4.73, "ionisation_energy_hse06_eV": 9.61, "electron_affinity_hse06_eV": 4.25, "gap_at_face_eV": 3.9, "tensile_surface_stress_averaged_over_directions_N_per_m": 0.0, "outer_atoms_move_out_from_slab_middle_A": {"O": -0.02}}, "ground_state": {"method": "r²SCAN+rVV10", "program": "our DFT code", "energy_above_hull_meV_per_atom": 0, "magnetic_order_without_4f_moments": "none"}, "run_times": {"this_property": ["The learned potential PET-OMat, first guess at the structure, which DFT may not use (52 atoms): 15 s on 4 vCPUs (Intel Xeon).", "The learned potential PET-OMat, screening and relaxations of candidate slabs, 5 runs: from 10 s (at most 128 atoms) to 16 min (at most 200 atoms, 7 faces) on 16 vCPUs, summing to 42 min.", "Our DFT code, r²SCAN+rVV10 relaxation in a fixed cell, 6 runs (cell with vacuum): from 20 s (52 atoms, 6 k-points, 7 steps) to 6.2 min (260 atoms, 3 k-points, 8 steps) on 16 vCPUs, summing to 14 min.", "Our DFT code, r²SCAN+rVV10 single point, 12 runs: from 7 s (52 atoms, 4 k-points, cell with vacuum) to 2.9 min (260 atoms, 4 k-points, cell with vacuum) on 16 vCPUs, summing to 8.8 min.", "Our DFT code, r²SCAN+rVV10 single point with band energies, 5 runs: from 8 s (52 atoms, 18 k-points, bands at 1 k-point) to 12 min (260 atoms, 4 k-points, bands at 11 k-points, cell with vacuum) on 16 vCPUs, summing to 18 min.", "Our DFT code, HSE06 single point, 2 runs (52 atoms): 3.4 min (12 k-points) and 12 min (4 k-points, cell with vacuum) on 16 vCPUs.", "Our DFT code, HSE06 single point, 2 runs (2 k-points, cell with vacuum): 15 min (104 atoms) and 62 min (156 atoms) on 32 vCPUs (Intel Xeon).", "Together these used 67 vCPU-hours.", "These runs were for 3 cuts of its faces together."]}}